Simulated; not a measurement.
{"material": "Al(001) on B-ended ScB₂(0001) (aluminium diboride structure)", "family": "metal films on borides", "design": {"metal": "Al(001)", "substrate": "ScB2(0001):B"}, "interface": "Al(001) on B-ended ScB₂(0001) (aluminium diboride structure)", "metal_structure": "fcc", "model": "A clean film on a clean face, at 0 K. It is strained to a common cell with at least six of its atoms to a layer, and never to a smaller one or a multiple of that, even where the two lattices match, so it usually meets the face at many different sites. The work of adhesion is the work to part them, or twice the metal's surface energy if that is less. The contact angle follows from it by the Young–Dupré equation.", "method": "r²SCAN+rVV10 with PAW at 450 eV, in the DFT code. The learned potential PET-MAD searched for the face's reconstruction and the film's placing, and DFT relaxed the lowest that it found, with the ceramic's lower half held and the film's outer layers rigid. There is no dipole correction. Each material's crystal and surface energy, and an insulator's band edges, were calculated once beforehand, and aren't among this design's timed runs.", "check_against_measurements": {"summary": "The work of adhesion was compared with published wetting, mostly read at second hand (Samsonov 1973, Passerone 2006 and 2007, and others). Nearly all is of liquid drops, whose works were divided by 0.78, the median ratio of the liquids' measured tensions to the calculated surface energies. On 18 pairs, changes were 1.21 J/m² off, against 1.36 for predicting none. All 18 were calculated to wet fully, though 13 were measured at over 90°, perhaps on oxidised faces. Each value is then twice the metal's surface energy, whatever the substrate. With one disputed pair, Cu on TiB₂, the method is no better than predicting no change. The height is unchecked. Those pairs are all on TiB₂, ZrB₂ and HfB₂, so the other borides are unchecked, as are films of Sb, Bi and compounds.", "properties": {"work of adhesion": {"bar": "missed, with an error in a change of 1.21 J/m² where at most 0.45 was allowed, and 55% of signs right where 80% were needed", "least_change_taken_as_resolved": "1.3 J/m²"}}}, "warnings": ["This face's ending names its highest atoms, or an ionic crystal's highest cation, which needn't make up its whole outer plane."], "work_of_adhesion_J_per_m2": 2.39, "work_to_part_J_per_m2": 4.11, "work_to_part_before_sides_relax_J_per_m2": 4.49, "work_to_part_by_PET_MAD_J_per_m2": 3.55, "given_back_as_sides_relax_J_per_m2": {"film": 0.19, "ceramic": 0.19}, "contact_angle_degrees": 0, "metal_surface_energy_J_per_m2": 1.2, "ceramic_surface_energy_mean_of_both_faces_J_per_m2": 3.67, "first_layer_above_highest_ceramic_atom_angstrom": 1.71, "first_layer_to_nearest_ceramic_atom": {"Al–B": {"least_angstrom": 2.2, "mean_angstrom": 2.26, "film_atoms": 10, "film_atoms_near_the_least": 10, "near_means_within_angstrom": 0.35}, "Al–Sc": {"least_angstrom": 3.27, "mean_angstrom": 3.55, "film_atoms": 10, "film_atoms_near_the_least": 6, "near_means_within_angstrom": 0.35}}, "in_the_top_angstrom_of_a_cell_of_the_bare_face": "2 B", "area_angstrom2": 76.8, "film_principal_strains": [0.0016, -0.0362], "angle_as_laid_between_film_shortest_in_plane_bond_and_face_shortest_repeat_degrees": 0.0, "k_mesh": [5, 2, 1], "crystals": ["ScB₂ is indexed in P6/mmm, with a = 3.139 Å, c = 3.518 Å, as DFT relaxed it. It started from the Crystallography Open Database's entry 1510831, which PET-MAD relaxed first."], "structure_relaxed_by_PET_MAD": {"cell_angstrom": [[4.709, 2.719, 0.0], [-9.418, 10.875, 0.0], [0.0, 0.0, 27.668]], "elements": ["B", "B", "B", "B", "B", "B", "B", "B", "B", "B", "B", "B", "B", "B", "B", "B", "B", "B", "Sc", "Sc", "Sc", "Sc", "Sc", "Sc", "Sc", "Sc", "Sc", "B", "B", "B", "B", "B", "B", "B", "B", "B", "B", "B", "B", "B", "B", "B", "B", "B", "B", "Sc", "Sc", "Sc", "Sc", "Sc", "Sc", "Sc", "Sc", "Sc", "B", "B", "B", "B", "B", "B", "B", "B", "B", "B", "B", "B", "B", "B", "B", "B", "B", "B", "Sc", "Sc", "Sc", "Sc", "Sc", "Sc", "Sc", "Sc", "Sc", "Al", "Al", "Al", "Al", "Al", "Al", "Al", "Al", "Al", "Al", "Al", "Al", "Al", "Al", "Al", "Al", "Al", "Al", "Al", "Al", "Al", "Al", "Al", "Al", "Al", "Al", "Al", "Al", "Al", "Al", "Al", "Al", "Al", "Al", "Al", "Al", "Al", "Al", "Al", "Al"], "positions_angstrom": [[-6.282, 9.061, 14.303], [-4.708, 6.354, 14.316], [-3.15, 9.074, 14.331], [1.579, 6.349, 14.301], [-1.582, 6.341, 14.342], [3.147, 3.621, 14.313], [-0.006, 3.614, 14.343], [-4.709, 11.778, 14.308], [1.575, 0.892, 14.334], [-4.702, 9.974, 14.301], [-3.146, 7.257, 14.314], [-6.279, 7.268, 14.331], [-1.576, 4.528, 14.299], [0.01, 7.262, 14.344], [0.002, 1.807, 14.312], [1.585, 4.534, 14.343], [-7.841, 9.971, 14.307], [3.154, 1.804, 14.333], [-6.278, 10.876, 12.534], [-4.708, 8.159, 12.533], [-3.139, 10.878, 12.534], [-3.14, 5.442, 12.542], [-1.57, 8.16, 12.565], [-1.567, 2.718, 12.541], [0.001, 5.439, 12.57], [4.711, 2.72, 12.534], [1.572, 2.718, 12.562], [-6.277, 9.061, 10.764], [-4.709, 6.341, 10.77], [-3.136, 9.06, 10.768], [-3.139, 3.622, 10.772], [-1.566, 6.343, 10.774], [3.14, 3.622, 10.769], [0.004, 3.624, 10.774], [-4.707, 11.78, 10.764], [1.571, 0.906, 10.768], [-4.708, 9.968, 10.764], [-3.136, 7.25, 10.77], [-6.278, 7.246, 10.769], [-1.567, 4.531, 10.772], [-0.001, 7.247, 10.776], [0.002, 1.812, 10.77], [1.569, 4.529, 10.775], [-7.848, 9.968, 10.765], [3.139, 1.812, 10.768], [-6.279, 10.875, 9.002], [-4.709, 8.156, 9.002], [-3.139, 10.875, 9.002], [-3.139, 5.438, 9.002], [-1.57, 8.156, 9.002], [-1.57, 2.719, 9.002], [-0.0, 5.438, 9.002], [0.0, 0.0, 9.002], [1.57, 2.719, 9.002], [-6.278, 9.063, 7.219], [-4.709, 6.344, 7.219], [-3.139, 9.063, 7.219], [-3.139, 3.625, 7.219], [-1.569, 6.344, 7.219], [3.14, 3.625, 7.219], [0.0, 3.625, 7.219], [-4.709, 11.782, 7.219], [1.57, 0.907, 7.219], [-4.71, 9.969, 7.218], [-3.14, 7.25, 7.218], [-1.57, 9.969, 7.218], [-1.57, 4.531, 7.218], [-0.001, 7.25, 7.218], [-0.001, 1.812, 7.218], [1.569, 4.531, 7.218], [-7.849, 9.969, 7.218], [3.139, 1.812, 7.218], [-6.279, 10.875, 5.5], [-4.709, 8.156, 5.5], [-3.139, 10.875, 5.5], [-3.139, 5.437, 5.5], [-1.57, 8.156, 5.5], [-1.57, 2.718, 5.5], [-0.0, 5.437, 5.5], [-4.709, 13.594, 5.5], [1.57, 2.718, 5.5], [-4.761, 13.685, 15.876], [-6.296, 16.336, 15.865], [-7.841, 19.009, 15.865], [-9.379, 21.683, 15.872], [-10.8, 24.153, 15.972], [-2.708, 15.579, 16.221], [-4.049, 17.885, 16.344], [-10.109, 17.501, 16.349], [-11.438, 19.819, 16.232], [-12.77, 22.126, 16.015], [-5.405, 12.126, 18.081], [-6.798, 14.584, 18.122], [-8.21, 17.034, 18.146], [-9.626, 19.484, 18.121], [-11.054, 21.919, 18.082], [-3.072, 13.464, 18.082], [-4.514, 15.894, 18.119], [-5.944, 18.339, 18.141], [-7.349, 20.8, 18.121], [-8.736, 23.262, 18.084], [-4.95, 14.025, 20.173], [-6.363, 16.472, 20.173], [-7.776, 18.919, 20.173], [-9.189, 21.366, 20.173], [-10.601, 23.813, 20.173], [-2.596, 15.384, 20.173], [-4.009, 17.831, 20.173], [-10.13, 17.559, 20.173], [-11.543, 20.006, 20.173], [-12.956, 22.453, 20.173], [-5.421, 12.122, 22.168], [-6.834, 14.568, 22.168], [-8.247, 17.016, 22.168], [-9.66, 19.462, 22.168], [-11.072, 21.909, 22.168], [-3.067, 13.481, 22.168], [-4.48, 15.928, 22.168], [-5.892, 18.375, 22.168], [-7.305, 20.822, 22.168], [-8.718, 23.269, 22.168]]}, "structure_relaxed_by_DFT": {"cell_angstrom": [[4.709, 2.719, 0.0], [-9.418, 10.875, 0.0], [0.0, 0.0, 27.668]], "elements": ["B", "B", "B", "B", "B", "B", "B", "B", "B", "B", "B", "B", "B", "B", "B", "B", "B", "B", "Sc", "Sc", "Sc", "Sc", "Sc", "Sc", "Sc", "Sc", "Sc", "B", "B", "B", "B", "B", "B", "B", "B", "B", "B", "B", "B", "B", "B", "B", "B", "B", "B", "Sc", "Sc", "Sc", "Sc", "Sc", "Sc", "Sc", "Sc", "Sc", "B", "B", "B", "B", "B", "B", "B", "B", "B", "B", "B", "B", "B", "B", "B", "B", "B", "B", "Sc", "Sc", "Sc", "Sc", "Sc", "Sc", "Sc", "Sc", "Sc", "Al", "Al", "Al", "Al", "Al", "Al", "Al", "Al", "Al", "Al", "Al", "Al", "Al", "Al", "Al", "Al", "Al", "Al", "Al", "Al", "Al", "Al", "Al", "Al", "Al", "Al", "Al", "Al", "Al", "Al", "Al", "Al", "Al", "Al", "Al", "Al", "Al", "Al", "Al", "Al"], "positions_angstrom": [[-6.284, 9.058, 14.243], [-4.71, 6.352, 14.25], [-3.154, 9.066, 14.264], [1.579, 6.347, 14.247], [-1.587, 6.338, 14.271], [3.145, 3.618, 14.25], [-0.012, 3.612, 14.27], [-4.717, 11.779, 14.244], [1.566, 0.892, 14.261], [-4.703, 9.97, 14.243], [-3.148, 7.254, 14.25], [-6.276, 7.262, 14.263], [-1.579, 4.524, 14.248], [0.013, 7.26, 14.27], [0.002, 1.803, 14.251], [1.586, 4.534, 14.27], [-7.844, 9.973, 14.244], [3.153, 1.807, 14.262], [-6.278, 10.873, 12.497], [-4.71, 8.155, 12.49], [-3.141, 10.875, 12.499], [-3.14, 5.437, 12.49], [-1.57, 8.155, 12.521], [-1.569, 2.716, 12.49], [-0.001, 5.436, 12.528], [4.708, 2.718, 12.49], [1.569, 2.718, 12.518], [-6.279, 9.061, 10.753], [-4.711, 6.342, 10.757], [-3.138, 9.063, 10.756], [-3.142, 3.624, 10.758], [-1.568, 6.345, 10.76], [3.137, 3.625, 10.756], [0.002, 3.626, 10.76], [-4.71, 11.782, 10.752], [1.571, 0.907, 10.756], [-4.709, 9.968, 10.752], [-3.138, 7.25, 10.756], [-6.281, 7.248, 10.756], [-1.568, 4.532, 10.758], [-0.003, 7.248, 10.76], [0.0, 1.814, 10.756], [1.567, 4.53, 10.759], [-7.849, 9.969, 10.753], [3.138, 1.811, 10.755], [-6.279, 10.875, 9.002], [-4.709, 8.156, 9.002], [-3.139, 10.875, 9.002], [-3.139, 5.438, 9.002], [-1.57, 8.156, 9.002], [-1.57, 2.719, 9.002], [0.0, 5.438, 9.002], [0.0, 0.0, 9.002], [1.57, 2.719, 9.002], [-6.278, 9.063, 7.219], [-4.709, 6.344, 7.219], [-3.139, 9.063, 7.219], [-3.139, 3.625, 7.219], [-1.569, 6.344, 7.219], [3.14, 3.625, 7.219], [0.0, 3.625, 7.219], [-4.709, 11.782, 7.219], [1.57, 0.907, 7.219], [-4.71, 9.969, 7.218], [-3.14, 7.25, 7.218], [-1.57, 9.969, 7.218], [-1.57, 4.531, 7.218], [-0.001, 7.25, 7.218], [-0.001, 1.812, 7.218], [1.569, 4.531, 7.218], [-7.849, 9.969, 7.218], [3.139, 1.812, 7.218], [-6.279, 10.875, 5.5], [-4.709, 8.156, 5.5], [-3.139, 10.875, 5.5], [-3.139, 5.437, 5.5], [-1.57, 8.156, 5.5], [-1.57, 2.718, 5.5], [0.0, 5.437, 5.5], [-4.709, 13.594, 5.5], [1.57, 2.718, 5.5], [-4.772, 13.704, 15.791], [-6.285, 16.326, 15.766], [-7.843, 19.023, 15.764], [-9.371, 21.668, 15.782], [-10.794, 24.132, 15.901], [-2.702, 15.555, 16.157], [-4.043, 17.884, 16.249], [-10.111, 17.517, 16.255], [-11.462, 19.85, 16.18], [-12.793, 22.158, 15.956], [-5.409, 12.123, 18.014], [-6.803, 14.592, 18.053], [-8.203, 17.041, 18.051], [-9.619, 19.481, 18.05], [-11.056, 21.918, 18.017], [-3.082, 13.467, 18.008], [-4.522, 15.905, 18.05], [-5.934, 18.346, 18.055], [-7.338, 20.789, 18.059], [-8.737, 23.25, 18.024], [-4.951, 14.02, 20.04], [-6.364, 16.467, 20.04], [-7.776, 18.914, 20.04], [-9.189, 21.361, 20.04], [-10.602, 23.808, 20.04], [-2.596, 15.379, 20.04], [-4.009, 17.826, 20.04], [-10.131, 17.554, 20.04], [-11.544, 20.001, 20.04], [-12.956, 22.448, 20.04], [-5.422, 12.117, 22.034], [-6.834, 14.564, 22.034], [-8.247, 17.01, 22.034], [-9.66, 19.457, 22.034], [-11.073, 21.904, 22.034], [-3.067, 13.476, 22.034], [-4.48, 15.923, 22.034], [-5.893, 18.37, 22.034], [-7.305, 20.817, 22.034], [-8.718, 23.264, 22.034]]}, "work_of_adhesion_is_capped": "The calculated work to part is larger than the metal's own work of cohesion, so the work of adhesion is the latter. The work to part is the interface's, and a margin of under about 0.1 J/m² doesn't settle which would break first.", "run_times": ["search of a film's placings with PET-MAD (121 atoms): 66 s on 16 vCPUs (AMD EPYC).", "r²SCAN+rVV10 relaxation of a slab, 5 runs (40 to 121 atoms): 39 to 154 s each on 16 vCPUs (AMD EPYC, Intel Xeon)."]}